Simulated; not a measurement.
{"step": "AlH(CH3)2* → AlH(CH3)* + CH3*", "covered_by": "acac*, 4 in the cell, or 2.4 a nm²", "abbreviations": {"acac": "acetylacetonate, C5H7O2"}, "face": "NiAl(110)", "about": "Part of a network of reactions for the thermal atomic layer deposition of NiAl on itself. The slab was cut from the crystal at rev-vdW-DF2's lattice (a = 2.881 Å), and is 6.2 Å thick, with its lowest 50% of atoms held and Al and Ni outermost. In rev-vdW-DF2 it had the lowest surface energy of 8 endings of 5 low-index faces that aren't polar, each in its smallest cell, at chemical potentials midway between those of the film's equilibria with its two neighbouring solids. In rev-vdW-DF2's tests of this slab with Cl, CO and an adatom, a finer k-mesh than the energies' moved an energy of adsorption by up to 0.02 eV (1.2%), a wider cell (where the site was the same) by 0.01 eV (1.1%), and more held layers by 0.04 eV (2.9%), where the percentages are of those energies' mean size.", "method": "Plane-wave PAW DFT in our DFT code. rev-vdW-DF2 made the structures and vibrations, from starts that learned potentials proposed, and r²SCAN+rVV10, optB88-vdW and RPBE are single points on those structures. optB88-vdW is close kin to rev-vdW-DF2, so their agreement shows little. RPBE has no dispersion, so it binds large fragments too weakly, to the slab and to each other. A star marks what is adsorbed. Energies are electronic, with no zero-point energy unless they say so. PET-MAD ran with D3 dispersion. The slab is Al56Ni56, with its lowest 56 atoms held, in a cell of 1.64 nm² by 25 Å, with a dipole correction. Its k-mesh is 2×2 shifted for structures and 3×3 for energies, which are extrapolated from a Gaussian smearing of 0.2 eV. Each energy had a search for lower electronic states. rev-vdW-DF2's also tested for a magnet, and the other methods have spin only where it found one. In a bond or a structure the slab's atoms are marked (s) and the layer's (l), and z is from the slab's highest atom under the layer alone. Atoms count as bonded within 1.22 times the sum of their covalent radii plus 0.1 Å, and hollows of different stacking aren't told apart. Wavenumbers are with the slab held still, so by the reduced mass the stretch of a bond to one of its atoms is too low, by up to about half where that atom is much the lighter. The layer is held still too, so the stretch of a heavy atom's bond to one of its light atoms can be several times too low. The layer's copies are spectators, and whatever the equation names is added to them. Every structure has that same count, which stay whole on the slab but are arranged anew, and its energy is taken against the layer alone, as its own search arranged it, which needn't be the lowest way. What is added can squeeze the spectators into the rest of a small cell, which can cost more than on a wide face at this coverage. Only a metal atom that is added, bare or in a complex, may bond to spectators, and not if one of its ligands is their like. Any other bond to one counts as another species, and so as another step. Whether such a layer would form, or last at a process's temperature, isn't tested here. Each reactant and product is at its lowest found, in a cell of its own with the whole layer. But AlH(CH3)2* was sought by landing the free molecule, so a lower form may lie behind a barrier. A path may pass through such a form, and the values still count from the given one.", "the_layer_alone_in_rev-vdW-DF2": {"copies_by_their_bonds": {"O to 1 Al (×2)": 4}}, "search": "The learned potential PET-MAD began 18 scans and 40 guesses with the bonds half made, tried tops in 64 further arrangements of the spectators, and refined the lowest. DFT tried 3 of its lowest paths, and a lower one may exist. Moves between sites, of the spectators too, are taken to be faster than the step.", "known_errors": ["Against 15 barriers of small molecules on Ru, Rh, Ir and NiAl, derived from measurements (three are those of functionals that match molecular beams, one of them RPBE), the mean absolute error was 0.41 eV (46% of the mean size) in rev-vdW-DF2, 0.50 (55%) in r²SCAN+rVV10, 0.35 (39%) in optB88-vdW and 0.16 (18%) in RPBE. On average rev-vdW-DF2 put the 7 from the gas 0.56 eV (77%) too low, the 5 splittings on the surface 0.29 eV (31%) too low and the 3 recombinations 0.28 eV (22%) too high. In rev-vdW-DF2, 29 differences between them of over 0.2 eV (0.87 on average) were 58% off, and 86% had the right sign. So rev-vdW-DF2 missed our pass mark (0.2 eV and 25%, with differences under 50% off and 85% right in sign). RPBE met it. Trends between faces are barely tested. No measured case had a halogen, a precursor or a large ligand, or was on Mo or a silicide.", "In all 26 whole reactions that were checked against tabulated enthalpies (of metal halides, carbonyls and RuO₄), all four methods put the way from the gaseous precursor to the film too far uphill, by a mean 1.6 to 1.9 eV a molecule (47% to 57% of the mean size). Their spread doesn't show this error, and how it's shared among the steps is unknown.", "That check is of clean faces. Among spectators only two values were checked, water's binding among O on Ru and CO's barrier to burning among O on Rh (with 0.44 of a layer, against the measured 0.5), and the mean absolute error was 0.18 eV (20% of the mean size) in rev-vdW-DF2, 0.33 (37%) in r²SCAN+rVV10, 0.18 (21%) in optB88-vdW and 0.27 (30%) in RPBE. These are too few for a pass.", "A lower arrangement may exist. A fragment that is no step's reactant has seldom had such a start.", "Of 161 random states and tops on covered faces, a search twice as long from another seed found one lower by over 0.1 eV for 29 (18%), by 1.12 eV at most, and only a higher one for 25. It found one for 1 of the 2 that had none.", "In 14 random cases with no spin in the narrower cells, VASP's r²SCAN+rVV10 gave the saddles' heights over their two ends within 0.008 eV of this program's on average (1.0% of their mean size), and 0.04 eV at worst."], "outcome": "The top is a saddle that was converged on DFT's forces, with a negative curvature along its mode. DFT relaxations from its two sides gave the structures before and after it. Those could stop at 0.05 eV/Å, so either may be a shelf and no true minimum.", "top_above_the_reactants_eV": {"covered": {"rev-vdW-DF2": 0.38, "r²SCAN+rVV10": 0.31, "optB88-vdW": 0.43, "RPBE": 0.5, "range": "0.19 eV, 47% of their mean size (0.12 eV without RPBE)"}, "clean": {"rev-vdW-DF2": 0.39, "r²SCAN+rVV10": 0.31, "optB88-vdW": 0.43, "RPBE": 0.53}}, "top_above_the_free_molecule_eV": {"covered": {"rev-vdW-DF2": -1.22, "r²SCAN+rVV10": -1.57, "optB88-vdW": -1.21, "RPBE": 0.16, "range": "1.73 eV, 166% of their mean size (0.36 eV without RPBE)", "signs": "differ, but only by RPBE's"}, "clean": {"rev-vdW-DF2": -1.4, "r²SCAN+rVV10": -1.78, "optB88-vdW": -1.29, "RPBE": -0.54}}, "top_above_the_products_eV": {"covered": {"rev-vdW-DF2": 0.74, "r²SCAN+rVV10": 0.75, "optB88-vdW": 0.71, "RPBE": 0.64, "range": "0.11 eV, 15% of their mean size (0.04 eV without RPBE)"}, "clean": {"rev-vdW-DF2": 0.11, "r²SCAN+rVV10": 0.2, "optB88-vdW": 0.04, "RPBE": 0.13}}, "reaction_energy_eV": {"covered": {"rev-vdW-DF2": -0.36, "r²SCAN+rVV10": -0.44, "optB88-vdW": -0.27, "RPBE": -0.14, "range": "0.30 eV, 99% of their mean size (0.17 eV without RPBE)", "signs": "agree"}, "clean": {"rev-vdW-DF2": 0.28, "r²SCAN+rVV10": 0.11, "optB88-vdW": 0.39, "RPBE": 0.39}}, "rise_of_the_top_from_the_clean_face_eV": {"rev-vdW-DF2": 0.18, "r²SCAN+rVV10": 0.2, "optB88-vdW": 0.09, "RPBE": 0.7, "range": "0.61 eV, 209% of their mean size (0.11 eV without RPBE)", "signs": "agree"}, "entrance": "PET-MAD pressed the molecule through the layer onto the slab and lifted it off in several ways, and DFT relaxed only the highest point of the lowest one or two, with the height of its centre held and springs that keep its bonds from stretching far, which can raise it. A point whose layer then moved by over 0.8 Å is passed over, so the easiest way in may be lower. It lay 5.8 Å from the slab, and at -0.14 eV against the free molecule in rev-vdW-DF2. So no clear barrier over the gas was seen, but the potential may hide one further in. The layer moved by up to 0.3 Å in that relaxation, so a point further in may lie higher.", "rates": {"about": "By transition-state theory, at kT/h over the highest in free energy of the top and the two sides, with no tunnelling, diffusion or count of equivalent paths. Where two fragments meet, a constant is per site, and is to be multiplied by both coverages. The adsorbate's atoms vibrate harmonically on a rigid slab, with imaginary modes and those under 50 cm⁻¹ raised to that, which understates the entropy of what is loosely bound. They leave out the layer's own vibrations and the entropy of its arrangements.", "°C": [200, 300, 400], "forward": {"rev-vdW-DF2_zero_point_change_to_the_top_eV": -0.01, "rev-vdW-DF2_prefactor_over_the_top_at_300_°C_per_s": "1.6e+12", "log10_rate_constant_per_s": {"rev-vdW-DF2": [8.2, 8.9, 9.4], "r²SCAN+rVV10": [8.9, 9.5, 9.9], "optB88-vdW": [7.7, 8.5, 9.0], "RPBE": [6.9, 7.9, 8.5], "range": [2.0, 1.6, 1.4], "range_without_RPBE": [1.2, 1.0, 0.9]}}, "backward": {"rev-vdW-DF2_zero_point_change_to_the_top_eV": 0.01, "rev-vdW-DF2_prefactor_over_the_top_at_300_°C_per_s": "1.2e+12", "log10_rate_constant_per_s": {"rev-vdW-DF2": [4.0, 5.4, 6.4], "r²SCAN+rVV10": [3.9, 5.4, 6.4], "optB88-vdW": [4.4, 5.8, 6.7], "RPBE": [5.1, 6.3, 7.2], "range": [1.2, 0.9, 0.8], "range_without_RPBE": [0.5, 0.4, 0.3]}}, "from_the_gas": {"about": "Of an ideal gas that is trapped at every collision, and then either leaves or takes this step, on 15 sites a nm². It assumes a free way to where the path begins, which may be a ready hole in the layer, so the real chance may be orders of magnitude lower.", "collisions_per_site_and_s_at_10_Pa": [11000.0, 9600.0, 8900.0], "log10_chance_per_collision_if_the_way_in_is_free": {"rev-vdW-DF2": [0.0, 0.0, 0.0], "r²SCAN+rVV10": [0.0, 0.0, 0.0], "optB88-vdW": [0.0, 0.0, 0.0], "RPBE": [-8.6, -8.1, -7.8], "range": [8.6, 8.1, 7.8], "range_without_RPBE": [0.0, 0.0, 0.0]}}}, "in_rev-vdW-DF2": {"apart": {"AlH(CH3)2*": "Al to 2 Al and 2 Ni; H to 1 Ni", "AlH(CH3)*": "Al to 2 Al and 2 Ni; H to 1 Ni; Al to a spectator's O", "CH3*": "C to 1 Al and 1 Ni"}, "along_the_path": {"before": {"eV_against_the_top_on_the_structures_mesh": -0.37, "parting_Al1–C6_Å": 2.01, "bonded": "Al to 2 Al and 2 Ni; H to 1 Ni"}, "top": {"eV_against_the_top_on_the_structures_mesh": 0.0, "parting_Al1–C6_Å": 2.72, "bonded": "Al to 2 Al and 2 Ni; C to 1 Al; H to 1 Ni"}, "after": {"eV_against_the_top_on_the_structures_mesh": -0.15, "parting_Al1–C6_Å": 3.33, "bonded": "Al to 2 Al and 2 Ni; C to 1 Al and 1 Ni; H to 1 Ni"}}, "at_the_top": {"bonds_to_the_slab_Å": {"Al1–Ni(s)": [2.32, 2.46], "Al1–Al(s)": [2.69, 2.85], "C6–Al(s)": [2.11], "H10–Ni(s)": [1.56]}, "own_bonds_Å": {"Al1–C2": 1.97, "Al1–H10": 1.85}, "bader_charge_e": -0.05, "bader_charges_e": {"Al1": 1.85, "C2": -0.7, "C6": -0.71}, "work_function_eV": {"the_layer_alone": 3.18, "with_it": 3.09}, "wavenumbers_cm-1": "111i 96 135 154 183 187 203 218 255 382 504 531 616 628 642 652 922 1147 1153 1371 1382 1396 1409 1591 2849 2930 2943 3005 3018 3060", "to_the_nearest_spectators_Å": ["H8–H(l) 2.07", "H3–H(l) 2.28", "H9–O(l) 2.52"], "structure_Å": "Al1 0.00 0.00 1.50; C2 -0.37 -0.34 3.41; H3 0.04 -1.31 3.72; H4 0.02 0.44 4.09; H5 -1.46 -0.38 3.51; C6 -0.92 2.55 1.76; H7 0.07 2.53 2.24; H8 -1.66 2.06 2.40; H9 -1.22 3.62 1.72; H10 1.51 1.03 1.25; Al(s) -1.07 1.79 -0.21; Al(s) 1.38 -1.73 -0.30; Ni(s) 1.47 0.81 -0.30; Ni(s) -1.02 -0.80 -0.43; H(l) -2.83 1.78 4.10; H(l) 2.30 -1.04 3.80; O(l) -3.27 5.09 1.73"}}, "notes": ["Some of the clean face's values are from a cell of another width."], "doubts": ["Some of these results are doubtful; see the notes after them."], "notes_on_the_results": {"doubts": ["In rev-vdW-DF2 2 of 5 starts of AlH(CH3)2* didn't stay as they were. The lowest of those became AlH(CH3)* + CH3*, 0.17 eV below the given state, which may be short-lived."]}, "run_times": ["a search for a fragment's layers with the learned potential PET-MAD (224 atoms): 5,037 s on 16 vCPUs (AMD EPYC).", "anneals by molecular dynamics, and relaxations with a learned potential, and not DFT (168 atoms): 86 s on one shared H100.", "relaxations with a learned potential, and not DFT (168 atoms): 3 s on one shared H100.", "rev-vdW-DF2 relaxation of a slab in our DFT code, 4 runs (168 atoms): 335 to 505 s each on 16 vCPUs (AMD EPYC).", "rev-vdW-DF2 single point on a slab in our DFT code, with a search for lower electronic states, 4 runs (168 to 178 atoms): 97 to 1,353 s each on 16 vCPUs (AMD EPYC, Intel Xeon).", "a search for a fragment's poses with the learned potential PET-MAD (122 atoms): 1,419 s on 16 vCPUs (AMD EPYC).", "a search for a step's saddles with the learned potential PET-MAD, 2 runs (122 to 178 atoms): 935 to 3,107 s each on 16 vCPUs (AMD EPYC).", "a search for a fragment's poses among spectators with the learned potential PET-MAD (178 atoms): 3,617 s on 16 vCPUs (Intel Xeon).", "rev-vdW-DF2 search for a saddle and its ends in our DFT code, with the learned potential PET-MAD choosing the steps (178 atoms): 1,901 s on 16 vCPUs (AMD EPYC).", "r²SCAN+rVV10 single point on a slab in our DFT code, with a search for lower electronic states, 2 runs (168 to 178 atoms): 287 to 484 s each on 16 vCPUs (AMD EPYC, Intel Xeon).", "optB88-vdW single point on a slab in our DFT code, with a search for lower electronic states, 2 runs (168 to 178 atoms): 128 to 328 s each on 16 vCPUs (AMD EPYC, Intel Xeon).", "RPBE single point on a slab in our DFT code, with a search for lower electronic states, 2 runs (168 to 178 atoms): 62 to 65 s each on 16 vCPUs (AMD EPYC).", "rev-vdW-DF2 force constants of an adsorbate by finite differences in our DFT code, 2 runs (178 atoms): 1,265 to 1,283 s each on 16 vCPUs (Intel Xeon)."]}